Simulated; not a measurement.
{"step": "Ti(CH3CH(CH3)O)* → Ti* + CH3CH(CH3)O*", "face": "Al₃Ti(110)", "about": "Part of a network of reactions for the thermal atomic layer deposition of Al3Ti on itself. The slab was cut from the crystal at rev-vdW-DF2's lattice (a = 3.833, c = 8.610 Å), and is 8.1 Å thick, with its lowest 57% of atoms held and Al outermost. In rev-vdW-DF2 it had the lowest surface energy of 23 endings of 9 low-index faces that aren't polar, each in its smallest cell, at chemical potentials midway between those of the film's equilibria with its two neighbouring solids. In rev-vdW-DF2's tests of this slab with Cl, CO and an adatom, a finer k-mesh than the energies' moved an energy of adsorption by up to 0.03 eV (1.9%), a wider cell (where the site was the same) by 0.007 eV (0.5%), and more held layers by 0.07 eV (4.5%), where the percentages are of those energies' mean size.", "method": "Plane-wave PAW DFT in our DFT code. rev-vdW-DF2 made the structures and vibrations, from starts that learned potentials proposed, and r²SCAN+rVV10, optB88-vdW and RPBE are single points on those structures. optB88-vdW is close kin to rev-vdW-DF2, so their agreement shows little, and RPBE has no dispersion, so it binds large fragments too weakly. A star marks what is adsorbed. Each fragment is alone in its cell on a clean face, where a film that grows is crowded and rough. Energies are electronic, with no zero-point energy unless they say so. The slab is Al66Ti18, with its lowest 48 atoms held, in a cell of 1.40 nm² by 27.5 Å, with a dipole correction. Its k-mesh is 2×2 shifted for structures and 3×3 shifted for energies, which are extrapolated from a Gaussian smearing of 0.2 eV. Each energy had a search for lower electronic states. rev-vdW-DF2's also tested for a magnet, and the other methods have spin only where it found one. Wavenumbers are with the slab held still, so by the reduced mass the stretch of a bond to one of its atoms is too low, by up to about half where that atom is much the lighter. Reactants and products are each at their lowest found, and apart, from runs that aren't among those timed here. Atoms count as bonded within 1.22 times the sum of their covalent radii plus 0.1 Å, and hollows of different stacking aren't told apart.", "search": "The learned potential PET-MAD began 18 scans and 40 guesses with the bonds half made, and refined the lowest, which it also tried at 24 other places. Another learned potential climbed from 32 copies of the lowest tops. DFT tried 4 of the lowest paths, and a lower one may exist. Moves between sites and conformers are taken to be faster than the step. One calculator jumped between all these structures, which is the likely cause of any warning on its trajectory's energy.", "known_errors": ["Against 15 barriers of small molecules on Ru, Rh, Ir and NiAl, derived from measurements (three are those of functionals that match molecular beams, one of them RPBE), the mean absolute error was 0.41 eV (46% of the mean size) in rev-vdW-DF2, 0.50 (55%) in r²SCAN+rVV10, 0.35 (39%) in optB88-vdW and 0.16 (18%) in RPBE. On average rev-vdW-DF2 put the 7 from the gas 0.56 eV (77%) too low, the 5 splittings on the surface 0.29 eV (31%) too low and the 3 recombinations 0.28 eV (22%) too high. In rev-vdW-DF2, 29 differences between them of over 0.2 eV (0.87 on average) were 58% off, and 86% had the right sign. So rev-vdW-DF2 missed our pass mark (0.2 eV and 25%, with differences under 50% off and 85% right in sign). RPBE met it. Trends between faces are barely tested. No measured case had a halogen, a precursor or a large ligand, or was on Mo or a silicide.", "In all 26 whole reactions that were checked against tabulated enthalpies (of metal halides, carbonyls and RuO₄), all four methods put the way from the gaseous precursor to the film too far uphill, by a mean 1.6 to 1.9 eV a molecule (47% to 57% of the mean size). Their spread doesn't show this error, and how it's shared among the steps is unknown.", "A random 162 steps were searched again on PET-MAD alone, about three times as hard and from another seed. In rev-vdW-DF2 its top was over 0.1 eV lower (about 14% of a typical barrier) in 24, and that much higher in 11. Only 10 of the lower ones were converged saddles that lead to the products, and those were at most 0.5 eV lower.", "As a test of the program alone, VASP made r²SCAN+rVV10 single points on the same structures for 1099 steps of smaller fragments without spin. Its barriers differed from our DFT code's by a mean 0.004 eV (0.6% of their mean size), and by at most 0.03."], "outcome": "The top is a saddle that was converged on DFT's forces, with a negative curvature along its mode. DFT relaxations from its two sides gave the structures before and after it. Those could stop at 0.05 eV/Å, so either may be a shelf and no true minimum.", "top_above_the_reactants_eV": {"rev-vdW-DF2": 0.97, "r²SCAN+rVV10": 1.07, "optB88-vdW": 0.93, "RPBE": 1.31, "range": "0.38 eV, 36% of their mean size (0.14 eV without RPBE)"}, "reaction_energy_eV": {"rev-vdW-DF2": 0.66, "r²SCAN+rVV10": 0.7, "optB88-vdW": 0.62, "RPBE": 0.97, "range": "0.35 eV, 47% of their mean size (0.08 eV without RPBE)", "signs": "agree"}, "rates": {"about": "By transition-state theory, at kT/h over the highest in free energy of the top and the two sides, with no tunnelling, diffusion or count of equivalent paths. Where two fragments meet, a constant is per site, and is to be multiplied by both coverages. The adsorbate's atoms vibrate harmonically on a rigid slab, with imaginary modes and those under 50 cm⁻¹ raised to that, which understates the entropy of what is loosely bound.", "°C": [200, 300, 400], "forward": {"rev-vdW-DF2_zero_point_change_to_the_top_eV": -0.03, "rev-vdW-DF2_prefactor_over_the_top_at_300_°C_per_s": "1.6e+12", "log10_rate_constant_per_s": {"rev-vdW-DF2": [2.2, 4.0, 5.2], "r²SCAN+rVV10": [1.2, 3.1, 4.5], "optB88-vdW": [2.6, 4.3, 5.5], "RPBE": [-1.4, 1.0, 2.7], "range": [4.0, 3.3, 2.8], "range_without_RPBE": [1.4, 1.2, 1.0]}}, "backward": {"rev-vdW-DF2_zero_point_change_to_the_top_eV": -0.02, "rev-vdW-DF2_prefactor_over_the_top_at_300_°C_per_s": "4.5e+12", "log10_rate_constant_per_s": {"rev-vdW-DF2": [9.5, 10.1, 10.5], "r²SCAN+rVV10": [9.0, 9.7, 10.1], "optB88-vdW": [9.5, 10.0, 10.5], "RPBE": [9.3, 9.9, 10.3], "range": [0.5, 0.4, 0.4], "range_without_RPBE": [0.5, 0.4, 0.4]}}}, "in_rev-vdW-DF2": {"apart": {"Ti(CH3CH(CH3)O)*": "Ti to 5 Al", "Ti*": "Ti to 4 Al and 1 Ti", "CH3CH(CH3)O*": "O to 2 Al"}, "along_the_path": {"before": {"eV_against_the_top_on_the_structures_mesh": -0.88, "parting_Ti1–O12_Å": 1.99, "bonded": "Ti to 4 Al and 1 Ti; O to 1 Al"}, "top": {"eV_against_the_top_on_the_structures_mesh": 0.0, "parting_Ti1–O12_Å": 2.79, "bonded": "Ti to 5 Al and 1 Ti; O to 2 Al"}, "after": {"eV_against_the_top_on_the_structures_mesh": -0.15, "parting_Ti1–O12_Å": 3.8, "bonded": "Ti to 5 Al and 1 Ti; O to 2 Al"}}, "at_the_top": {"bonds_to_the_slab_Å": {"Ti1–Ti(s)": [2.44], "Ti1–Al(s)": [2.69, 2.73, 2.89, 2.91, 3.22], "O12–Al(s)": [1.93, 2.08]}, "own_bonds_Å": {"C2–C6": 1.52, "C6–C8": 1.52, "C6–O12": 1.47}, "bader_charge_e": -0.4, "bader_charges_e": {"Ti1": 0.57, "C2": 0.02, "C6": 0.43, "C8": 0.01, "O12": -1.42}, "work_function_eV": {"clean": 4.3, "with_it": 3.66}, "d_band_centre_of_the_bonded_atoms_when_clean_eV": 1.23, "moment_of_the_cell_μB": 1.26, "largest_move_of_a_slab_atom_Å": 0.16, "wavenumbers_cm-1": "91i 51 60 81 118 164 178 192 209 228 270 386 457 510 780 893 903 918 1073 1127 1148 1306 1328 1350 1367 1418 1427 1439 1444 2877 2906 2936 2978 3000 3009 3016", "structure_Å": "Ti1 0.00 0.00 1.04; C2 -3.30 -1.82 3.54; H3 -3.45 -2.36 4.49; H4 -3.01 -0.78 3.77; H5 -4.27 -1.80 3.01; C6 -2.24 -2.51 2.70; H7 -2.56 -3.54 2.45; C8 -0.89 -2.56 3.39; H9 -0.53 -1.54 3.62; H10 -0.14 -3.07 2.77; H11 -0.97 -3.10 4.35; O12 -2.12 -1.78 1.43; Ti(s) 0.35 -0.01 -1.37; Al(s) -2.33 0.04 -1.18; Al(s) -0.99 -2.30 -0.04; Al(s) 1.68 2.15 0.09; Al(s) 1.71 -2.15 0.07; Al(s) -1.05 2.28 0.06; Al(s) -3.67 -2.05 0.08"}}, "doubts": ["Some of these results are doubtful; see the notes after them."], "notes_on_the_results": {"doubts": ["The top had the program's warning on its electronic state: unconfirmed state."]}, "run_times": ["a search for a fragment's poses with the learned potential PET-MAD (96 atoms): 767 s on 16 vCPUs (AMD EPYC).", "a search for a step's saddles with the learned potential PET-MAD (96 atoms): 1,812 s on 16 vCPUs (AMD EPYC).", "rev-vdW-DF2 search for a saddle and its ends in our DFT code, with the learned potential PET-MAD choosing the steps, 2 runs (96 atoms): 1,166 to 3,056 s each on 16 vCPUs (Intel Xeon).", "rev-vdW-DF2 relaxation of a slab in our DFT code (84 atoms): 22 s on 16 vCPUs (AMD EPYC).", "rev-vdW-DF2 single point on a slab in our DFT code, with a search for lower electronic states, 3 runs (84 to 96 atoms): 15 to 515 s each on 16 vCPUs (AMD EPYC, Intel Xeon).", "r²SCAN+rVV10 single point on a slab in our DFT code, with a search for lower electronic states, 2 runs (84 to 96 atoms): 85 to 5,197 s each on 16 vCPUs (AMD EPYC, Intel Xeon).", "optB88-vdW single point on a slab in our DFT code, with a search for lower electronic states, 2 runs (84 to 96 atoms): 29 to 217 s each on 16 vCPUs (AMD EPYC, Intel Xeon).", "RPBE single point on a slab in our DFT code, with a search for lower electronic states, 2 runs (84 to 96 atoms): 21 to 175 s each on 16 vCPUs (AMD EPYC).", "searches for saddles and their ends with a learned potential, and not DFT (96 atoms): 27 s on one shared H100.", "rev-vdW-DF2 force constants of an adsorbate by finite differences in our DFT code, 2 runs (96 atoms): 685 to 686 s each on 16 vCPUs (AMD EPYC)."]}